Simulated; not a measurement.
{"formula": "CsKMoBr6", "space_group": "P312", "property": "magnetic ground state among collinear orders", "method": {"name": "r²SCAN+U+rVV10 (U = 2.7 eV on Mo)", "program": "dft", "known_error": "On oxides and halides with a U in our tests, it told rightly whether a magnet has a net moment or is an antiferromagnet in 158 of 184, missed measured ordered moments by 0.3 μB on average, and gave an order to 10 of 11 that really have none. Its competing phases and elements may have used any of our builds. Put on one zero, their energies agreed within 0.13 meV per atom in nine of ten, but about one magnetic run in fifty ended in another state."}, "notes": ["The moments are spins alone, and a site's is that within a sphere whose radius is about 0.4 of its atom's shortest bond. That holds only a third to three quarters of a 4d or 5d ion's spin."], "caution": "Some of these results are doubtful; see the notes after them.", "structure": {"cell": {"a": 7.86, "c": 6.81}, "sites": [["Cs", "1a", 0, 0, 0], ["K", "1d", "1/3", "2/3", 0.5], ["Mo", "1f", "2/3", "1/3", 0.5], ["Br", "6l", 0.4061, 0.0647, 0.7192]], "relaxed_in": "r²SCAN+U+rVV10 (U = 2.7 eV on Mo)", "starting_structure": "a calculated one from the Alexandria database"}, "values": {"magnetic_order": "antiferromagnetic", "kind_of_order_is_decided_in_this_method": false, "net_moment_μB_per_formula_unit": 0.0, "site_moments_μB": {"Mo": [1.63, -1.63]}, "list_of_orders": [{"order": "the ground state's order (spins opposed in all of the Mo–Mo pairs at 6.81 Å and none at 7.86 Å)", "energy_meV_per_magnetic_atom": -0.4}, {"order": "spins opposed in all of the Mo–Mo pairs at 6.81 Å and 2/3 at 7.86 Å", "energy_meV_per_magnetic_atom": -0.2}, {"order": "parallel spins", "energy_meV_per_magnetic_atom": 0}, {"order": "spins opposed in none of the Mo–Mo pairs at 6.81 Å and 2/3 at 7.86 Å", "energy_meV_per_magnetic_atom": 0.2}]}, "ground_state": {"method": "r²SCAN+U+rVV10", "program": "dft", "energy_above_hull_meV_per_atom": 123}, "notes_on_the_results": {"notes": ["By their coarse meshes of k-points, the list's energies can be several meV off.", "The lowest orders that were compared lie within 1 meV per magnetic atom of each other, so in this method the crystal would order only below about 10 K, if at all, unless other pairs of spins couple more strongly.", "The magnetic order is undecided, since the lowest states are too close to rank with confidence. One of them has a net moment of 2.0 μB per formula unit, and the values are for another. Spins are opposed in all of the Mo–Mo pairs at 6.81 Å and in none at 7.86 Å. The spins form alternating (001) layers, 6.8 Å apart. With its spins parallel, the net moment is 2.00 μB per formula unit, which counts the spin outside the spheres too.", "This is the lowest state found from five collinear starts. The list's distances and energies, per Mo, are from rougher runs with fewer k-points, on the structure relaxed from parallel spins. With the full k-points, and relaxed only where that promised a gain, this state lies 0.4 meV per Mo below parallel spins. Relaxing this order promised next to no gain, so its structure is the one to which the parallel start relaxed. The gap depends on the order: in r²SCAN+U+rVV10 and on the same k-points, another state, with a net moment of 2.0 μB per formula unit, has a gap that is 0.20 eV narrower. In the rougher runs, an opposed order at −0.2 meV per Mo has a gap in r²SCAN+U+rVV10 that is 0.26 eV wider than parallel spins'. The list leaves out the state without moments, which lies at +1874.", "The electrons with a U may settle in several states, and this is the lowest that a search found in this cell.", "The gap in r²SCAN+U+rVV10 may be too narrow, but a U on Mo or W can also open a gap in a crystal that is really a metal."]}}